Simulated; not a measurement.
{"formula": "TiS2", "space_group": "P-3m1", "property": "effective masses", "method": {"name": "r²SCAN+rVV10 without spin–orbit coupling or phonons, as the bare bands' conductivity masses, averaged over each edge's carriers at 300 K", "program": "The DFT code and BoltzTraP2 26.3.1"}, "notes": ["A carrier's mass is the harmonic mean over directions.", "The distance to the next band is the least at one k-point, among the states within 0.1 eV of the edge.", "Spin–orbit coupling splits a degenerate valence top, and can make the holes' density-of-states mass lighter."], "caution": "Some of these results are doubtful; see the notes after them.", "values": {"electron_mass_mₑ": 0.65, "electron_masses_by_direction_mₑ": {"in the ab plane": 0.52, "along c": 1.3}, "electron_density_of_states_mass_mₑ": 1.9, "effective_density_of_conduction_states_at_300_K_per_cm3": 6.7e+19, "conduction_bottom_at": "L", "distance_to_the_next_conduction_band_eV": 1.45, "hole_mass_mₑ": 0.26, "hole_masses_by_direction_mₑ": {"in the ab plane": 0.18, "along c": 1.9}, "hole_density_of_states_mass_mₑ": 0.76, "effective_density_of_valence_states_at_300_K_per_cm3": 1.7e+19, "valence_top_at": "Γ", "distance_to_the_next_valence_band_eV": 0.0}, "measured": ["Measured: electron mass 1.5 m_e (C6, single crystal, 9e+20 carriers per cm³, 298 K, n-type, Ti-rich).", "Measured: electron mass 1.5 m_e (C6 (CdI2 type), 9e+20 carriers per cm³, 298 K, n-type, slightly Ti-rich)."], "structure": {"cell": {"a": 3.411, "c": 5.74}, "sites": [["Ti", "1a", 0, 0, 0], ["S", "2d", "1/3", "2/3", 0.2448]], "relaxed_in": "r²SCAN+rVV10", "starting_structure": "a calculated one from the Materials Project"}, "ground_state": {"method": "r²SCAN+rVV10", "program": "dft", "energy_above_hull_meV_per_atom": 0, "magnetic_order": "none"}, "notes_on_the_results": {"notes": ["Two bands meet at the valence top.", "The gap of these bands, 0.13 eV, is well under HSE06's with spin–orbit coupling, 0.59, so a light band's mass is probably too light.", "The remaining notes are on the crystal's structure and ground state.", "The crystal's relaxation began in space group P-3m1 with 9 atoms in the primitive cell, and ended within 0.03 Å of a smaller cell in that group.", "In r²SCAN+rVV10, a gap as narrow as this crystal's is often half the real one, or less."], "on_the_method": {"known_error": "These bands' gap is far from HSE06's, which our tests don't cover, and a light band's mass can then be off by a factor of two or more."}}, "run_times": {"this_property": ["r²SCAN+rVV10 single point with band energies, 5 runs (3 atoms, 450 k-points): from 6 s (bands at 107 k-points) to 8 s (bands at 320 k-points) on 4 vCPUs (AMD EPYC), summing to 35 s.", "BoltzTraP2, band interpolation and Boltzmann transport (3 atoms, 5 bands, 598 irreducible k-points): 14 s on 4 vCPUs (AMD EPYC).", "Together these used 3.3 vCPU-minutes."]}}